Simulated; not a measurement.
{"material": "amorphous Si₆₉Sr₃₁ oxynitride with 30% N", "family": "silicate glasses and oxynitrides", "design": {"base": "Si", "second": "Sr", "second_percent": 31, "third": null, "third_percent": 0, "fourth": null, "fourth_percent": 0, "nitrogen": 30}, "nominal_atomic_percent": {"N": 17.85, "O": 41.65, "Si": 27.94, "Sr": 12.55}, "method": "One cell of this glass, which learned potentials quenched from the melt and DFT then relaxed. One cell's values scatter about the glass's. Springs kept the hot anions from pairing. So fast a quench leaves more disorder than a real glass has, and the composition may really crystallise or unmix. VASP then calculated the cells in r²SCAN+rVV10 at one k-point, without spin. A cell counts as relaxed if no force is over 0.15 eV/Å. A learned potential proposes how the ions follow a strain or a field, and directions in which it slides are pinned. That can leave one cell's modulus a fifth too high. The moduli are Voigt's averages, an upper bound. Neighbours are counted within 1.32 times the cation's usual distance to its three nearest anions, and their means are over the cations. The mean bond length averages each kind of bond's median. The formation energy is from the elements' crystals and molecules, whose runs had their own cutoff and k-meshes, with no correction. The electrons' responses are plain r²SCAN's. The spectrum is of independent electrons on a finer mesh, with the empty bands raised by HSE06's shift. Tauc's line is fitted where α is 30,000 to 200,000 per cm, and no gap is given where it ends well below the cells' lowest transitions. The index is at 633 nm, from ε∞ in a finite field, with that spectrum's dispersion.", "check_against_measurements": {"summary": "Against measurements on dense films and bulk glasses of oxides and oxynitrides, this method's mean error, and its root-mean-square error in a change, were: density 1% low and 5% (45 cases); Young's modulus 18% low and 21% (29 cases); index 1% high and 3% (34 cases); dielectric constant κ 3% low and 37% (76 cases); Tauc gap 13% low and 23% (31 cases, and 1 with no value). Over amorphous materials of all sorts, they were 1% high and 2% for 50 bond lengths, and 1% high and 13% for 53 coordination numbers. No formation energy or thermal conductivity was compared.", "properties": {"density": {"bar": "met", "least_change_taken_as_resolved": "12%"}, "Young's modulus": {"bar": "missed, with an error in a change of 21% (23% among films), against a bar of 11% and 64% for predicting no change", "least_change_taken_as_resolved": "26%"}, "refractive index": {"bar": "missed, with an error in a change of 4.1% among films, against a bar of 3.5% and 19% for predicting no change", "least_change_taken_as_resolved": "7%"}, "dielectric constant κ": {"bar": "missed, with an error in a change of 37% (45% among films), against a bar of 15% and 90% for predicting no change", "least_change_taken_as_resolved": "45%"}, "Tauc gap": {"bar": "missed, with an error in a change of 23%, against a bar of 9% and 39% for predicting no change", "least_change_taken_as_resolved": "26%"}, "mean bond length": {"bar": "missed, with an error in a change of 2.7% among films, against a bar of 2% and 22% for predicting no change", "least_change_taken_as_resolved": "4%"}, "mean coordination number": {"bar": "missed, with an error in a change of 13% (15% among films), against a bar of 10% and 69% for predicting no change", "least_change_taken_as_resolved": "17%"}}}, "atoms_in_the_cell": {"N": 18, "O": 41, "Si": 28, "Sr": 12}, "density_g_per_cm3": 3.317, "youngs_modulus_gpa": 85.024, "mean_coordination": 4.725, "mean_bond_length_angstrom": 2.054, "formation_energy_ev_per_atom": -2.488, "static_dielectric_constant": 8.393, "refractive_index": 1.719, "tauc_gap_ev": 5.412, "bulk_modulus_gpa": 71.494, "shear_modulus_gpa": 32.657, "electronic_dielectric_constant": 2.895, "hse06_gap_between_levels_at_gamma_ev": 4.536, "failures": [], "structure_from_the_learned_potential": {"cubic_cell_side_angstrom": 11.143, "positions_angstrom": {"N": [[1.396, 4.167, 6.16], [2.426, 10.264, 6.593], [6.807, 7.535, 4.774], [7.224, 9.02, 0.024], [8.528, 6.687, 7.916], [9.227, 10.265, 1.831], [9.731, 1.934, 1.248], [10.882, 7.436, 9.135], [9.245, 3.678, 3.396], [8.633, 2.016, 7.783], [5.91, 6.057, 6.994], [0.701, 2.576, 2.431], [7.356, 0.619, 0.629], [2.637, 7.512, 3.252], [4.22, 8.254, 5.735], [0.446, 3.669, 10.895], [5.339, 7.084, 2.318], [3.284, 1.205, 2.227]], "O": [[3.812, 0.483, 8.738], [9.964, 10.807, 7.327], [3.868, 4.556, 1.946], [4.658, 0.078, 6.31], [6.422, 10.52, 9.147], [9.979, 0.987, 3.816], [9.708, 8.261, 0.283], [10.85, 6.383, 6.606], [8.069, 7.755, 2.383], [8.316, 5.115, 5.676], [3.534, 9.448, 1.646], [0.227, 5.842, 4.152], [5.825, 5.209, 0.287], [7.084, 4.262, 8.02], [9.371, 9.679, 4.492], [4.955, 3.276, 6.649], [3.708, 10.314, 4.075], [6.117, 2.395, 2.156], [4.218, 8.954, 9.086], [9.74, 0.024, 10.439], [0.924, 10.063, 9.769], [6.817, 3.231, 4.691], [4.355, 5.976, 4.86], [7.571, 0.484, 3.516], [11.076, 1.809, 6.298], [4.314, 4.777, 8.837], [9.793, 5.693, 11.001], [2.451, 1.902, 7.104], [0.844, 7.112, 0.523], [7.296, 5.407, 3.202], [1.994, 1.871, 4.604], [1.113, 11.005, 3.066], [6.494, 2.438, 9.677], [4.935, 10.886, 10.934], [0.075, 1.443, 8.814], [0.902, 1.001, 0.127], [3.636, 6.897, 0.673], [5.538, 10.86, 2.352], [2.014, 6.792, 5.877], [10.637, 4.803, 8.625], [8.838, 3.552, 10.036]], "Si": [[7.795, 2.9, 8.911], [3.242, 0.474, 7.201], [6.783, 7.012, 3.196], [0.825, 5.635, 5.611], [3.172, 7.165, 4.785], [10.676, 7.104, 10.775], [4.739, 10.426, 9.354], [8.439, 8.8, 1.167], [10.176, 6.341, 8.093], [5.472, 7.027, 5.62], [7.958, 4.246, 4.276], [6.63, 0.89, 2.215], [10.258, 4.352, 10.155], [9.052, 0.469, 0.724], [3.78, 7.869, 2.076], [0.2, 0.299, 9.958], [10.098, 1.258, 7.561], [1.372, 2.541, 5.962], [10.122, 2.381, 2.938], [7.588, 5.622, 7.067], [3.931, 10.824, 2.54], [9.022, 10.824, 3.46], [3.806, 9.899, 5.618], [4.732, 5.761, 1.318], [1.795, 1.321, 3.014], [0.233, 2.366, 0.772], [5.297, 4.482, 7.604], [6.571, 10.525, 10.87]], "Sr": [[1.397, 5.372, 2.07], [6.768, 1.442, 6.176], [9.381, 7.283, 4.733], [1.957, 8.442, 8.29], [0.328, 10.621, 5.309], [8.921, 9.232, 8.861], [1.97, 3.911, 8.646], [4.696, 2.533, 0.175], [5.624, 7.009, 9.735], [0.96, 9.474, 1.253], [7.825, 4.001, 1.141], [4.499, 3.458, 4.081]]}}, "structure_relaxed_by_dft": {"cubic_cell_side_angstrom": 11.119, "positions_angstrom": {"N": [[1.424, 4.165, 6.137], [2.416, 10.233, 6.577], [6.811, 7.517, 4.762], [7.186, 9.013, 0.015], [8.536, 6.686, 7.928], [9.214, 10.24, 1.805], [9.713, 1.933, 1.246], [10.935, 7.365, 9.148], [9.234, 3.677, 3.401], [8.597, 2.058, 7.753], [5.911, 6.066, 6.999], [0.71, 2.567, 2.429], [7.332, 0.631, 0.626], [2.648, 7.457, 3.246], [4.233, 8.242, 5.72], [0.47, 3.655, 10.87], [5.337, 7.061, 2.287], [3.273, 1.188, 2.212]], "O": [[3.768, 0.491, 8.725], [9.913, 10.806, 7.314], [3.878, 4.513, 1.929], [4.634, 0.104, 6.29], [6.387, 10.52, 9.113], [9.965, 0.98, 3.806], [9.656, 8.253, 0.22], [10.838, 6.384, 6.591], [8.062, 7.727, 2.357], [8.306, 5.106, 5.686], [3.518, 9.409, 1.628], [0.244, 5.834, 4.139], [5.837, 5.189, 0.27], [7.06, 4.28, 8.043], [9.357, 9.644, 4.47], [4.929, 3.279, 6.676], [3.686, 10.272, 4.056], [6.085, 2.389, 2.168], [4.202, 8.935, 9.077], [9.713, 0.043, 10.392], [0.906, 10.049, 9.679], [6.802, 3.215, 4.707], [4.371, 5.956, 4.859], [7.566, 0.479, 3.496], [11.022, 1.824, 6.261], [4.282, 4.83, 8.829], [9.785, 5.663, 10.994], [2.411, 1.892, 7.088], [0.794, 7.14, 0.644], [7.275, 5.389, 3.208], [1.983, 1.84, 4.596], [1.104, 10.964, 3.053], [6.449, 2.444, 9.667], [4.905, 10.877, 10.915], [0.065, 1.481, 8.777], [0.9, 0.987, 0.111], [3.616, 6.847, 0.663], [5.525, 10.817, 2.356], [2.026, 6.786, 5.88], [10.608, 4.763, 8.594], [8.817, 3.533, 10.037]], "Si": [[7.76, 2.906, 8.908], [3.211, 0.473, 7.184], [6.771, 6.999, 3.183], [0.838, 5.631, 5.605], [3.185, 7.146, 4.78], [10.662, 7.079, 10.785], [4.709, 10.418, 9.335], [8.41, 8.786, 1.144], [10.182, 6.315, 8.087], [5.48, 7.019, 5.617], [7.943, 4.232, 4.288], [6.605, 0.882, 2.211], [10.246, 4.324, 10.135], [9.026, 0.479, 0.707], [3.772, 7.831, 2.062], [0.191, 0.315, 9.899], [10.051, 1.287, 7.535], [1.352, 2.539, 5.934], [10.107, 2.377, 2.937], [7.586, 5.629, 7.078], [3.914, 10.784, 2.523], [9.013, 10.792, 3.436], [3.792, 9.879, 5.604], [4.736, 5.729, 1.302], [1.79, 1.307, 3.002], [0.242, 2.356, 0.771], [5.288, 4.501, 7.613], [6.545, 10.522, 10.842]], "Sr": [[1.409, 5.347, 2.082], [6.747, 1.422, 6.187], [9.384, 7.251, 4.683], [1.978, 8.39, 8.245], [0.31, 10.601, 5.307], [8.936, 9.193, 8.868], [1.995, 3.865, 8.621], [4.641, 2.53, 0.195], [5.644, 7.017, 9.717], [0.968, 9.511, 1.191], [7.805, 3.977, 1.153], [4.491, 3.442, 4.099]]}}, "run_times": ["melt and quench on the learned potential PET-MAD-S 1.6 (with VASP's single points, to correct its pressure), 6 runs (99 to 102 atoms): 4,866 to 6,027 s each on 4 vCPUs (AMD EPYC).", "r²SCAN+rVV10 relaxation in VASP, 6 runs (99 to 102 atoms): 265 to 3,467 s each on 16 vCPUs (AMD EPYC, Intel Xeon).", "r²SCAN response to a field in VASP, 4 runs (99 to 101 atoms): 611 to 2,295 s each on 16 vCPUs (AMD EPYC, Intel Xeon).", "r²SCAN+rVV10 force constants in VASP, 4 runs (99 to 101 atoms): 677 to 958 s each on 16 vCPUs (AMD EPYC).", "r²SCAN+rVV10 elastic constants in VASP, 6 runs (99 to 102 atoms): 642 to 1,678 s each on 16 vCPUs (AMD EPYC, Intel Xeon).", "HSE06 levels in VASP, 4 runs (99 to 101 atoms): 208 to 275 s each on 16 vCPUs (AMD EPYC).", "r²SCAN optical spectrum in VASP, 4 runs (99 to 101 atoms): 349 to 1,387 s each on 16 vCPUs (AMD EPYC, Intel Xeon)."]}